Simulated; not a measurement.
{"formula": "BaZnGaAl2", "space_group": "I4mm", "property": "relaxed structure and formation energy", "method": {"name": "r²SCAN", "program": "dft", "known_error": "On alloys and other crystals with few anions or none in our tests, it missed measured formation enthalpies by 0.05 eV per atom and volumes by 1.5% on average. Its competing phases and elements may have used any of our builds. Put on one zero, their energies agreed within 0.13 meV per atom in nine of ten, but about one magnetic run in fifty ended in another state."}, "notes": ["A learned potential took the relaxation's first steps, and DFT finished it. No distortion of lower symmetry was looked for, except any that an order of spins or orbitals brings, so the crystal may be unstable against one.", "The hull is built from a list of measured and predicted phases of these elements, in the same method. Most of those were relaxed by a learned potential and then loosely by DFT, which in a few left the potential's cell as it was.", "The states at the Fermi level are averaged over about 0.1 eV.", "The formation energy is relative to bcc Ba, hcp Zn, α-Ga and fcc Al.", "Our list of phases has no other structure of this formula, so none was compared."], "structure": {"cell": {"a": 4.4, "c": 11.474}, "sites": [["Ba", "2a", 0, 0, 0], ["Zn", "2a", 0, 0, 0.3802], ["Ga", "2a", 0, 0, 0.6151], ["Al", "4b", 0, 0.5, 0.2514]], "relaxed_in": "r²SCAN", "before_relaxation": {"source": "a calculated one from the Open Quantum Materials Database", "space_group": "I4mm", "cell": {"a": 4.42, "c": 11.514}, "sites": [["Ba", "2a", 0, 0, 0], ["Zn", "2a", 0, 0, 0.3801], ["Ga", "2a", 0, 0, 0.6145], ["Al", "4b", 0, 0.5, 0.2509]]}}, "values": {"formation_energy_eV_per_atom": -0.378, "energy_above_hull_meV_per_atom": 0, "cohesive_energy_eV_per_atom": 3.08, "band_gap_eV": 0.0, "states_at_fermi_level_per_eV_per_atom": 0.37, "unenhanced_sommerfeld_coefficient_mJ_per_K2_per_mol_of_atoms": 0.88, "density_g_per_cm3": 4.88, "volume_Å3_per_atom": 22.22, "magnetic_order": "none", "dimensions_of_bonding": 3, "is_polar": true, "nearest_neighbours_Å": {"Zn–Al": 2.65, "Zn–Ga": 2.69, "Ba–Ga": 3.38}, "neighbours": {"Ba": "4 Ga at 3.38 Å, 4 Zn at 3.40 Å and 8 Al (4 at 3.60 and 4 at 3.63 Å)", "Zn": "4 Al at 2.65 Å, 1 Ga at 2.69 Å and 4 Ba at 3.40 Å", "Ga": "1 Zn at 2.69 Å, 4 Al at 2.70 Å and 4 Ba at 3.38 Å", "Al": "2 Zn at 2.65 Å, 2 Ga at 2.70 Å, 4 Al at 3.11 Å and 4 Ba (2 at 3.60 and 2 at 3.63 Å) [distorted cuboctahedron]"}, "lowest_mixture_of_other_formulas": [{"formula": "BaGa2Al2", "space_group": "I4/mmm", "share_of_atoms": 0.462, "formation_energy_eV_per_atom": -0.438, "structure_is_from": "the Materials Project"}, {"formula": "BaZnAl3", "space_group": "I4mm", "share_of_atoms": 0.308, "formation_energy_eV_per_atom": -0.29, "structure_is_by_analogy": true}, {"formula": "Ba2Zn9Al", "space_group": "C2", "share_of_atoms": 0.185, "formation_energy_eV_per_atom": -0.272, "structure_is_from": "our own calculations"}, {"formula": "BaGaAl", "space_group": "P4/nmm", "share_of_atoms": 0.046, "formation_energy_eV_per_atom": -0.458, "structure_is_from": "Alexandria"}], "energy_above_that_mixture_meV_per_atom": -15}, "notes_on_the_results": {"notes": ["The relaxed crystal is itself among the listed phases, one from OQMD.", "No moments survive from a start with parallel spins."]}, "run_times": {"relaxation_and_ground_state": ["The learned potential PET-MAD, first guess at the structure, which DFT may not use (5 atoms): 12 s on 4 vCPUs (AMD EPYC).", "r²SCAN single point, 4 runs (5 atoms): from 8 s (75 k-points, spin-polarised) to 13 s (288 k-points, spin-polarised, light settings) on 4 vCPUs (AMD EPYC), summing to 42 s.", "r²SCAN relaxation (5 atoms, 400 k-points, 5 steps): 16 s on 4 vCPUs (AMD EPYC).", "r²SCAN single point with band energies (5 atoms, 400 k-points, bands at 184 k-points): 20 s on 4 vCPUs (AMD EPYC).", "Together these used 6.0 vCPU-minutes."]}}